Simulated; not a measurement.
{"film": "amorphous InGaZnO₄ (cooled at 3 K/ps)", "defect": "an added H₂ molecule", "series": "H₂ molecules in amorphous InGaZnO₄ (cooled at 3 K/ps), from site to site", "method": "Plane-wave PAW DFT in our DFT code, at the one k-point (¼, ¼, ¼) and at the film's own fixed lattice. r²SCAN found the structures, with the middle of a smooth cutoff at 330 eV in the searches and then at 540 eV. HSE06, DD-PBE0 and HISS are single points at those structures, at 510 eV. DD-PBE0 has 1/ε∞ = 0.275 of exact exchange, by the film's calculated ε∞, and HISS is a double range-separated hybrid. An even number of electrons was relaxed without spin, and then tested for a lower magnetic state in r²SCAN, but in the hybrids only at saddles with a narrow gap. \"HSE06, relaxed\" is no single point, but has each structure converged again in HSE06. At each charge DFT relaxed starting structures about the site, and for a full shell that stayed there a learned potential proposed more. The lowest form at the site was taken, which needn't be the lowest in the cell. Where hops were searched, it then settled, step by step, into any lower minimum that it reaches with its electrons kept, either over less than 0.2 eV or, if that minimum is no hop away, by a way no higher than its lowest hop. Values are for the settled form unless they say otherwise. Only intact H₂ was searched, and a split pair may lie lower. Its turning is treated as a harmonic vibration, which is crude in a wide void. A formation energy has the Fermi level at the conduction edge, counts O from ½O₂ and H from ½H₂ at rest, and has Kumagai and Oba's correction for a charge's images. A level (q/q′) is the Fermi level at which those charges tie. Levels are counted from the same method's conduction edge in the perfect cell, with its atoms at rest, so a negative one is in the gap and a positive one in the band. That edge is at Γ, from a 2×2×2 mesh. Electrons that spread over more than a quarter of the atoms are the band's, and give no value. Atoms' shares and charges, lengths and harmonic wavenumbers are r²SCAN's. A free energy adds the ideal gas and three modes for each atom that comes or goes, and no other change in the film's vibrations or edges. To see whether the glass itself had relaxed, each full shell's form was undone, with any missing O put back in the best of up to 25 holes. A form one hop away wasn't, and may include such a gain. It's the end of one of the lowest few hops, and others may end lower. In, Ga and Zn count as bonded to O within 2.65, 2.35 and 2.5 Å, and to H within 2.45, 2.2 and 2.25. A bond to O is broken or made if it passes that by 0.15 Å on both sides. Coordinates are in Å from the O, the vacant site, the H or the middle of two H.", "film's_making": "The film is modelled by 8 cubic, periodic and stoichiometric cells of 168 atoms, with no surface and no hydrogen of their own. A learned potential cooled each from a melt, at 3 K/ps from 1,900 to 700 K, at no pressure. r²SCAN relaxed the cells to zero pressure, though a cube keeps a shear stress of about 1 GPa, and aged them: it put a vacancy (neutral, and +2) or a proton at each O, or a hydride beside each metal atom, relaxed, undid that and relaxed again, and kept any form that was over 0.04 eV lower with no O–O or metal–metal bond. A wider search can still find lower ones. A sputtered or ALD film isn't made so, and its structure may differ.", "known_errors": "At 34 sites r²SCAN's search was repeated with twice the effort and another seed. Of their 60 forms, 49 kept their energy within 0.05 eV. Seven came out lower, by up to 0.4 eV (about 30% of r²SCAN's gap), and four higher, by up to 0.75. Forms in five compositions were relaxed again in cells eight times as large, in r²SCAN at the lower cutoff and with no new search. Some bare vacancies then gave their electrons to the band, and fell by 0.4 to 1.5 eV (30% of r²SCAN's gap or more), so the small cell can hold forms that a film wouldn't. They were all three neutral ones whose filled level lay within 0.3 eV of the conduction edge, three of 13 from there to 0.7, and seven of nine at +1 within 0.6, but none of 13 deeper forms. With electrons kept at the defect, 39 levels moved by 0.05 eV (root mean square; 4% of that gap), and 81 formation energies by 0.06, but 20 others, in which more than five atoms move over 0.5 Å, by 0.18 (15%). At the same structures, 16 r²SCAN levels differed in VASP by 0.04 eV, and 40 formation energies by 0.07 (root mean squares; 3 and 5% of the gap). From each method's conduction edge, 29 levels lay on average 0.57 eV higher in r²SCAN than in the RPA with G₀W₀'s edge, and 0.40 higher in HSE06 (19 and 14% of G₀W₀'s gap). DD-PBE0's and HISS's differed from the RPA's by 2 and 5% of it (root mean squares), though their gaps are 17% wider.", "lab_check": "We found no measured energy of H₂ in such a film, so that is unchecked. In crystalline ZnO, r²SCAN's harmonic H–H stretch was 1.4% under the one that measured lines imply.", "cell": {"atoms": "In24 Ga24 Zn24 O96", "side_Å": 12.95, "film's_density_g/cm³": 5.88}, "site": "cell 2, site 127, an O that was chosen beside its cell's widest void", "cell's_gap_eV": {"r²SCAN": 1.56, "HSE06": 2.73, "DD-PBE0": 3.67, "HISS": 3.66, "HSE06, relaxed": 2.78}, "charges": [{"charge": "0", "starting_structures": "33, of which 8 went to another place or bonding", "hydrogen_is": "H₂", "hydrogen": [{"nearest_O_Å": 2.204, "other_H_Å": 0.749, "Bader_charge_e": 0.09}, {"nearest_O_Å": 2.638, "other_H_Å": 0.749, "Bader_charge_e": -0.1}], "from_the_chosen_site_Å": 2.54, "film's_change": {"furthest_move": "Zn by 0.34 Å", "bonds_broken": "1 Zn–O"}, "atoms_within_3.5_Å_xyz": "H -0.07 -0.31 -0.20; H 0.07 0.31 0.20; O -0.43 -2.21 -1.26; O -2.23 -0.18 1.55; O 0.26 0.65 -2.66; Ga 1.70 1.31 -1.73; O 1.39 -0.70 2.30; Zn -0.68 -0.36 2.72; O 1.04 2.66 -0.50; O 2.82 0.19 -0.85; O -0.56 1.78 2.36; Ga -2.27 1.64 1.37; Zn 2.95 -0.08 1.00; Zn 1.19 2.43 1.59; Zn -0.92 2.83 -1.33; In 0.00 -1.40 -3.14", "H's_wavenumbers_cm⁻¹": [4263, 495, 462, 430, 357, 285], "formation_energy_eV": {"r²SCAN": 0.1, "HSE06": 0.21, "DD-PBE0": 0.19, "HISS": 0.14, "HSE06, relaxed": 0.21}, "to_add_for_a_free_energy_eV": {"for its H, against 0.05 bar of H₂": {"100 °C": 0.59, "250 °C": 0.79, "400 °C": 1.0}}}], "note_on_the_runs": "A run of rough relaxations has up to four, with the time of all and the steps of the longest.", "run_times": ["rough r²SCAN relaxations of a search, in our DFT code, 11 runs (168 to 170 atoms): 53 to 524 s each on 8 vCPUs (AMD EPYC, Intel Xeon).", "relaxations with a learned potential, and not DFT (170 atoms): 6 s on one shared H100.", "r²SCAN relaxation and single point, in our DFT code, 2 runs (168 to 170 atoms): 199 to 209 s each on 8 vCPUs (AMD EPYC, Intel Xeon).", "single points in HSE06, DD-PBE0, HISS, with the search for lower states, in our DFT code, 2 runs (168 to 170 atoms): 37 to 46 s each on one H200.", "HSE06 relaxation and single point, in our DFT code, 2 runs (168 to 170 atoms): 25 to 26 s each on one H200.", "r²SCAN force constants by finite differences, in our DFT code (170 atoms): 361 s on 8 vCPUs (AMD EPYC).", "the molecule H₂ in each method, in our DFT code (2 atoms): 149 s on 8 vCPUs (AMD EPYC).", "single points in r²SCAN, HSE06, DD-PBE0, HISS, with the search for lower states, in our DFT code (168 atoms): 119 s on one H200.", "single points in HSE06, with the search for lower states, in our DFT code (168 atoms): 41 s on one H200."]}